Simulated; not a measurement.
{"formula": "Cs3B6H12Se4Br", "space_group": "P6_3mc", "property": "point defect", "of": {"defect": "F on Se's site", "site": ["Se", "6c", 0.2258, 0.7742, 0.5969]}, "method": {"name": "HSE06 supercell at one k-point, with the atoms held where r²SCAN left them after a search in PBEsol, and corrected for its size", "program": "VASP 6.6.1, with our DFT code for the band gap and the permittivities, and pydefect 0.10.1 for the correction", "known_error": "Twenty donors' levels were 0.13 eV from measured ones on average, but the eight deeper than 0.1 eV were 0.3 off and the worst 1.2; it binds localised holes less deeply than our study in r²SCAN, by up to 2 eV in the widest gaps."}, "notes": ["Only the nearest neighbours are listed, so longer bonds may be left out.", "The remaining notes are on the crystal's structure and ground state.", "The gap in r²SCAN is typically 20 to 30% too narrow, by our tests."], "caution": "Some of these results are doubtful; see the notes after them.", "structure": {"cell": {"a": 10.721, "c": 8.887}, "sites": [["Cs", "6c", 0.1558, 0.8442, 0], ["B", "6c", 0.2308, 0.7692, 0.3657], ["B", "6c", 0.4363, 0.5637, 0.6689], ["H", "6c", 0.4338, 0.5662, 0.8046], ["H", "6c", 0.4963, 0.5037, 0.6174], ["H", "12d", 0.1076, 0.4044, 0.3236], ["Se", "2b", "1/3", "2/3", 0.2765], ["Se", "6c", 0.2258, 0.7742, 0.5969], ["Br", "2a", 0, 0, 0.254]], "relaxed_in": "r²SCAN", "starting_structure": "a calculated one from the Materials Project"}, "values": {"host_band_gap_eV": 5.62, "stable_charges": [1, -1], "transition_levels": [{"charges": "+1/-1", "above_valence_band_eV": 2.01, "below_conduction_band_eV": 3.61}]}, "ground_state": {"method": "r²SCAN", "program": "our DFT code", "energy_above_hull_meV_per_atom": 0, "magnetic_order": "none"}, "notes_on_the_results": {"notes": ["Charges from +1 to −1 were calculated, in a supercell of 104 atoms whose images lie 10.7 Å apart. There, at one mean-value k-point, away from Γ, VASP relaxed ten defect structures with PBEsol, and then, with r²SCAN, the best at each charge that the defect held. A relaxation stops, often at its first step in the second functional, once it is predicted to gain under 4 meV more in the first or 8 meV in the second, and that gain is counted. One that runs out of steps may have up to 50 meV left. The size correction (after Kumagai and Oba) uses a static permittivity of 5.4 to 5.9 by axis. Of two sites it is on the one that is lowest at a charge of +1, by 0.10 eV in PBEsol. Its other charges were started only there, and on another site its levels may differ.", "VASP then ran HSE06 on three of the defect's structures and on the perfect cell, with the atoms held. Those are the states that were stable in r²SCAN or might become so, and the hybrid hasn't tested any other charge. The valence-band top is the perfect cell's highest level, moved by r²SCAN's step from its k-point to the true top, and the gap of 5.6 eV is HSE06's by our DFT code.", "As the Fermi level rises through the gap, the defect's charge goes from +1 to −1. (+1/−1) lies 2.01 eV above the valence-band top and 3.61 eV below the conduction-band bottom. It takes more than one electron at once (negative U), and there the charge 0 lies 0.14 eV higher.", "Counting from the valence-band top, the study from r²SCAN's energies, in the same gap, has (+1/0) unsettled at 1.56 eV; (0/−1) at 2.46 eV. That study's energy at a charge of 0 isn't plain r²SCAN's, whose self-interaction tends to spread a carrier. The trapped hole's energy is taken from its orbital, as calculated in the same structure without that carrier.", "At a charge of +1, it has 3 B at 1.71 to 1.74 Å, where Se had 3 B at 2.06 Å, and lies 0.6 Å off the site. At a charge of −1, it has 1 B at 1.42 Å, where Se had 3 B at 2.06 Å (of which 2 B are now 3.20 Å away), and lies 1.4 Å off the site, and one H atom has moved 1.6 Å towards the defect's site.", "With self-interaction taken out, the study in r²SCAN traps a hole 2.46 eV from the valence-band top, at a charge of 0. Methods can differ by half an eV or more on such a carrier, even on one structure.", "HSE06 often makes so wide a gap too narrow, by a few tenths of an eV or, in the widest, by over 2 eV, so levels may lie further from one edge or both than is given, and one just inside the true gap may be missed."]}, "run_times": {"this_property": ["Our DFT code, r²SCAN single point (52 atoms, 3×3×3 k-mesh): 54 s on 4 vCPUs (Intel Xeon).", "Our DFT code, HSE06 single point with band energies (52 atoms, 12 k-points, bands at 2 k-points): 2.2 min on 32 vCPUs (AMD EPYC).", "Our DFT code, r²SCAN single point with band energies (52 atoms, 36 k-points, bands at 4 k-points): 12 s on 16 vCPUs (AMD EPYC).", "Our DFT code, r²SCAN DFPT Γ-point phonons, permittivity and Born charges with their ground state (52 atoms, 3×3×3 k-mesh, further k-points of its own for the field's response): 4.3 min on 16 vCPUs (Intel Xeon).", "pydefect, finite-size charge corrections, 20 runs: 2 to 4 s each on 4 vCPUs, summing to 45 s.", "Its runs, timed or not, include those on the perfect crystal, and the semilocal search for the defect's structures."]}}